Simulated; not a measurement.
{"formula": "In2Ge2O7", "space_group": "C2/m", "property": "core-level binding energy in X-ray photoemission", "of": {"line": "O 1s"}, "method": {"name": "HSE06 without the valence electrons' spin–orbit coupling, with a core electron taken out of one atom in a supercell of 55 atoms, and the valence electrons relaxed (ΔSCF)", "program": "dft", "known_error": "In our tests without moments, this calculation in HSE06 missed 25 measured lines of B to Ti by 0.45 eV on average, mostly on the low side."}, "notes": ["The hole leaves the supercell charged. The DFT code adds 0.65 eV for its periodic images, with the electrons' permittivity of 3.5 to 3.7 that it gives in r²SCAN.", "Counted from the valence band's top, an energy tells as much of that top as of the atom's charge, and a spectrum that is counted from the Fermi level would lie higher.", "The sites of O are numbered as the structure lists them, and a value without a site is the mean over its atoms.", "The energies are the calculation's own, with no measured line to set their scale. In the supercell, the DFT code's search for a lower state of the electrons was off. Satellites, vibrations and surfaces are left out.", "The remaining notes are on the crystal's structure and ground state.", "The gap in r²SCAN is typically 20 to 30% too narrow, by our tests."], "values": {"binding_energy_from_the_valence_band_top_eV": 526.83, "binding_energy_from_the_valence_band_top_by_site_eV": {"O1": 526.92, "O2": 526.82, "O3": 526.81}, "counted_from": "the valence band's top"}, "structure": {"cell": {"a": 6.701, "b": 8.823, "c": 4.944, "beta": 102.48}, "sites": [["In", "4g", 0, 0.3072, 0], ["Ge", "4i", 0.2338, 0, 0.407], ["O", "2c", 0, 0, 0.5], ["O", "4i", 0.4087, 0, 0.7269], ["O", "8j", 0.2399, 0.1654, 0.2116]], "relaxed_in": "r²SCAN", "starting_structure": "a measured one from the Crystallography Open Database"}, "ground_state": {"method": "r²SCAN", "program": "dft", "energy_above_hull_meV_per_atom": 0, "magnetic_order": "none"}, "notes_on_the_results": {"notes": ["The same calculation in plain r²SCAN gives a mean of 528.33 eV. Part of that difference is the core's own, and alike in all of the element's crystals."]}, "run_times": {"this_property": ["HSE06 single point (11 atoms, 30 k-points): 7 s on 16 vCPUs (AMD EPYC).", "r²SCAN DFPT permittivity and Born charges with their ground state (11 atoms, 144 k-points, 144-point k-mesh for the density and further k-points of its own for the field's response): 23 s on 16 vCPUs (AMD EPYC).", "pydefect, image-charge correction: 2 s on 4 vCPUs (Intel Xeon).", "HSE06 ΔSCF core-level binding energy from a ground state and a spin-polarised core-hole run, 3 runs (55 atoms, 6 k-points): 13 to 17 min each on 16 vCPUs (AMD EPYC), summing to 45 min.", "r²SCAN single point (11 atoms, 30 k-points): 5 s on 4 vCPUs (AMD EPYC).", "r²SCAN ΔSCF core-level binding energy from a ground state and a spin-polarised core-hole run, 3 runs (55 atoms, 6 k-points): 36 to 50 s each on 16 vCPUs (AMD EPYC), summing to 2.2 min.", "Together these used 13 vCPU-hours."]}}